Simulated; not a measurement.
{"formula": "Ba3AuZn3", "space_group": "C2/m", "property": "plasma frequency and Fermi velocity", "method": {"name": "r²SCAN", "program": "The DFT code and BoltzTraP2 26.3.1", "known_error": "In our tests on 28 metals, its plasma frequencies missed the measured ones by 13% in the median and were mostly too high, most of all in the magnets Fe and FeSn, at 1.7 and 2.6 times the measured."}, "notes": ["BoltzTraP2 interpolated the bands from 2998 irreducible k-points. The sums over the Fermi surface are at 300 K, without spin–orbit coupling. The plasma frequency is Drude's, unscreened. All electrons are taken to have one mean free path λ, which isn't calculated. Correlations that make electrons heavier are left out."], "values": {"plasma_frequency_eV": 2.29, "rms_fermi_velocity_1e5_m_per_s": 2.9, "resistivity_times_mean_free_path_1e-16_ohm_m2": 29.3, "lowest_plasma_frequency_eV": 1.68, "highest_plasma_frequency_eV": 2.63, "resistivity_times_mean_free_path_along_best_axis_1e-16_ohm_m2": 22.5, "resistivity_times_mean_free_path_along_worst_axis_1e-16_ohm_m2": 49.6}, "structure": {"cell": {"a": 11.939, "b": 4.687, "c": 16.608, "beta": 108.68}, "sites": [["Ba", "4i", 0.0237, 0, 0.3933], ["Ba", "4i", 0.1083, 0, 0.9213], ["Ba", "4i", 0.2475, 0, 0.2384], ["Au", "4i", 0.2687, 0, 0.6108], ["Zn", "4i", 0.3227, 0, 0.4603], ["Zn", "4i", 0.4112, 0, 0.9213], ["Zn", "4i", 0.451, 0, 0.7641]], "relaxed_in": "r²SCAN", "starting_structure": "a calculated one from the Alexandria database"}, "ground_state": {"method": "r²SCAN", "program": "dft", "energy_above_hull_meV_per_atom": 50, "magnetic_order": "none"}, "notes_on_the_results": {"notes": ["The plasma frequency is 2.63 eV along b, 2.45 at 7° from c and 1.68 at 7° from the normal to the bc plane, with a root mean square of 2.29. On their own k-mesh, these sums have 0.75 states per eV and atom at the Fermi level.", "The resistivity times λ is 22.5 × 10⁻¹⁶ Ω m² along b, 26.5 at 7° from c and 49.6 at 7° from the normal to the bc plane, with a harmonic mean of 29.3."]}, "run_times": {"this_property": ["r²SCAN single point with band energies, 11 runs (14 atoms, 120 k-points): from 17 s (bands at 58 k-points) to 89 s (bands at 431 k-points) on 16 vCPUs (AMD EPYC), summing to 10 min.", "BoltzTraP2, band interpolation and Boltzmann transport, 5 runs (14 atoms): from 2 s (10 bands, 58 irreducible k-points) to 54 s (11 bands, 2,998 irreducible k-points) on 4 vCPUs (AMD EPYC), summing to 66 s.", "Together these used 2.8 vCPU-hours."]}}